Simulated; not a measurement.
{"formula": "Mg4FeO5", "space_group": "P-1", "property": "phonon spectrum", "method": {"name": "harmonic phonons by finite displacements in r²SCAN+U", "program": "Our DFT code for the forces and phonopy 4.13 for the interpolation, with our own scripts for the force constants and sums", "known_error": "In our tests of r²SCAN, 11 of 136 crystals with a measured structure had an imaginary mode, and in 7 crystals whose lowest mode was at 20i to 73i cm⁻¹, VASP's lay within 9 cm⁻¹ of it."}, "notes": ["The force constants are from frozen waves at 12 distinct wavevectors, on a superlattice that is at least 8 Å across.", "The LO–TO splitting is from Born charges and ε∞ found by perturbation theory in our DFT code with PBEsol+U, on the crystal as relaxed in PBEsol+U, with a U of 3.5 eV on Fe, so the longitudinal modes and the highest frequency are less sure than the rest.", "The optical frequencies at Γ are without the shift of the longitudinal modes.", "The zone's boundary is listed only where a wave doubles the cell.", "The dispersion's lines are in the reciprocal axes of the conventional cell, and run from Γ up to the wave that doubles the primitive cell. A point with * is interpolated, which is least sure for the lowest branches, and can make a real mode imaginary. At ζ = 0 the longitudinal modes have their shift for that direction. On a superlattice under 10 Å across, a low mode with * can be off by half or more, as one was in our test of HfVGe.", "A negative frequency is an imaginary one.", "Wavevectors q are in the reciprocal axes of the conventional cell.", "The remaining notes are on the crystal's structure and ground state.", "The crystal's structure is within 0.1 Å of space group Immm.", "In our tests on oxides, the gap in r²SCAN with a U missed measured ones by 0.5 eV on average, and was about as often too wide as too narrow.", "r²SCAN+U can choose the wrong magnetic order, or give one to a crystal that really has none.", "With a U, an order of the d orbitals can distort a crystal far more than it really does."], "caution": "Some of these results are doubtful; see the notes after them.", "structure": {"cell": {"a": 2.99, "b": 4.23, "c": 7.914, "alpha": 105.17, "beta": 100.26, "gamma": 90.26}, "sites": [["Mg", "2i", 0.2042, 0.2018, 0.4023], ["Mg", "2i", 0.3981, 0.3965, 0.7982], ["Fe", "1a", 0, 0, 0], ["O", "1c", 0, 0.5, 0], ["O", "2i", 0.2015, 0.7006, 0.3992], ["O", "2i", 0.3845, 0.8921, 0.7909]], "relaxed_in": "r²SCAN+U (U = 2.5 eV on Fe)", "starting_structure": "a calculated one from the Materials Project"}, "values": {"has_imaginary_modes": null, "most_imaginary_frequency_cm-1": null, "most_imaginary_at": null, "highest_frequency_cm-1": null, "optical_frequencies_at_gamma_cm-1": null, "highest_longitudinal_frequency_at_gamma_cm-1": null, "frequencies_at_zone_boundary_cm-1": null, "dispersion_cm-1": null, "density_of_states": null, "mean_frequency_cm-1": null, "zero_point_energy_meV_per_atom": null, "vibrational_entropy_J_per_K_mol_atoms": null, "isochoric_heat_capacity_J_per_K_mol_atoms": null}, "ground_state": {"method": "r²SCAN+U", "program": "our DFT code", "energy_above_hull_meV_per_atom": 11, "magnetic_order": "antiferromagnetic"}, "notes_on_the_results": {"notes": ["Those differ slightly, which adds to the error of any difference between the runs, and can by itself fail a check.", "There are imaginary modes at 6 of the 12 wavevectors that were calculated. The lowest calculated mode is 1419i cm⁻¹ at q = (1/2, 1/2, 1/2). It has 87% of its kinetic energy on O and 13% on Mg. O moves furthest. So the crystal, as calculated, would distort at 0 K. But the noise in the force constants is put at 21.89 eV/Å², far above the usual. With a Hubbard U that can mean that the slightest shifts rearrange the electrons, so that the forces aren't proportional to them. The size of that frequency then means little.", "The sums over the modes don't count as values, since they need every mode to be real. With every imaginary mode, which is 2.9% of all, taken as a real one of the same size, the sums over the zone give a mean frequency of 382 cm⁻¹, a zero-point energy of 71.1 meV per atom, and at 298 K an entropy of 15.2 and a heat capacity of 18.7 J/(K·mol of atoms).", "With a Hubbard U, so large an imaginary mode, beside unusually noisy force constants, probably means that the electrons' calculated state is itself unstable, or nearly so, to an order of charges or orbitals that its cell or symmetry leaves out. It then doesn't show that the real crystal distorts. So none of its frequencies counts as a value.", "The forces are those of its calculated antiferromagnetic order at 0 K.", "Its d or f orbitals are ordered, and how its modes split depends on which of their states the search found.", "The remaining notes are on the crystal's structure and ground state.", "The crystal's relaxation began in space group Immm with 10 atoms in the primitive cell, and didn't keep that symmetry.", "The lowest calculated mixture of competing phases rests on the fitted energy of Fe, with which that metal's compounds are usually off by 0.1 eV for each of its atoms, and seldom by over 0.3. Alloys and other metal-rich compounds of Fe are left out in r²SCAN+U, and one of them might lower the mixture."]}, "run_times": {"this_property": ["Our DFT code, r²SCAN+U single point, 209 runs (spin-polarised): from 16 s (20 atoms, 96 k-points) to 11 min (40 atoms, 48 k-points) on 16 vCPUs (Intel Xeon), summing to 8.6 h.", "Our DFT code, r²SCAN+U single point, 3 runs (40 atoms, 48 k-points, spin-polarised): 21 to 29 min each on 16 vCPUs (Intel Xeon), summing to 71 min.", "Our DFT code, PBEsol+U single point, 4 runs (20 atoms, spin-polarised): from 11 s (36 k-points, light settings) to 19 s (60 k-points) on 4 vCPUs (Intel Xeon), summing to 62 s.", "Our DFT code, PBEsol+U search for the lowest filling of the orbitals, 2 runs (20 atoms, 20 k-points, spin-polarised, light settings): 9 to 12 s each on 4 vCPUs (Intel Xeon).", "Our DFT code, PBEsol+U relaxation, 2 runs (20 atoms, spin-polarised): 20 s (60 k-points, 6 steps) and 34 s (260 k-points, 2 steps) on 16 vCPUs (Intel Xeon).", "Our DFT code, PBEsol+U single point with band energies, 2 runs (20 atoms, 260 k-points, spin-polarised): 30 s (bands at 29 k-points) and 34 s (bands at 193 k-points) on 16 vCPUs (Intel Xeon).", "Our DFT code, PBEsol+U DFPT permittivity and Born charges with their ground state (20 atoms, 84 k-points, further k-points of its own for the field's response, spin-polarised): 2.3 min on 16 vCPUs (Intel Xeon).", "phonopy, phonon spectrum and thermal properties from given force constants (10 atoms): 4 s on 4 vCPUs (AMD EPYC).", "phonopy, phonon density of states from given force constants (10 atoms): 3 s on 4 vCPUs (AMD EPYC).", "phonopy, phonon dispersion from given force constants (10 atoms): 2 s on 4 vCPUs (AMD EPYC).", "Together these used 158 vCPU-hours."]}}